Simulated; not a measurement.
{"molecule": "MnH(CO)5", "what": "The cross section and rate for the ionisation of pentacarbonylhydridomanganese by electrons, with its polarisability, in the gas", "formula": "C5HMnO5", "ligands": {"CO": "carbonyl"}, "about": "Each species is calculated as one molecule in vacuum, in its lowest form found. Molecules are chosen to fill series, and some have never been made.", "series": ["The ions of Mn(CO)5X, in the gas", "The ions of MnH(CO)ₙ, in the gas"], "method": {"structure": "The lowest form found of the neutral, a singlet, from starts that the learned potential OrbMol-v2 proposed. It was relaxed in ωB97X-D3(BJ), in PySCF.", "cross_section": "The binary-encounter-Bethe (BEB) model of Kim and Rudd (Phys. Rev. A 50, 3954), a formula with no fitted constant, on the binding and kinetic energies of Hartree–Fock orbitals from PySCF 2.15.1. Those are in def2-TZVP. The level with the largest share (99%) of the orbital that ωB97X-D3(BJ)'s ion lacks is moved to ωB97M-V's vertical ionisation energy, as is any that lies above that, and the others keep Hartree–Fock's energies, which are often too deep. The rates depend strongly on those levels, so they're rougher than the peak. It's the total over all the ions that a collision gives, but leaves out excitation followed by autoionisation. Orbitals of like energies are listed together. Atoms beyond Ne have that basis uncontracted, and SBKJC core potentials, after Huo and Kim (Chem. Phys. Lett. 319, 576). Ionisation from those cores is left out.", "on_G₀W₀'s_levels": "The same sum, on ωB97X-D3(BJ)'s orbitals in that basis, with their binding energies from PySCF's G₀W₀ (density-fitted, by analytic continuation), and with no level moved. Each estimates a band of the photoelectron spectrum, without spin–orbit coupling, though beyond about 20 eV a real band often breaks up into satellites. Levels that DFT puts deeper than 40 eV only keep DFT's energies, and are marked so. A level's make-up is Löwdin's, in the free atoms' orbitals.", "dipole_and_polarisability": "ωB97M-V without its VV10 term, in PySCF, with all electrons in x2c-TZVPPall and diffuse functions. The polarisability is the electronic part alone, from the dipole in small static fields."}, "checks_against_measurements": ["On 1 measured peak cross section of a transition metal's compound, BEB on Hartree–Fock's levels is off by 0.30 Å² (2.0%), but that is too few to judge. BEB on G₀W₀'s levels is off by 9.7%.", "The rates, and the cross sections away from the peak, aren't checked.", "On 23 measured first photoelectron bands of transition metals' compounds (mostly closed shells), G₀W₀ is off by a mean of 0.25 eV (2.6%) and at most 0.7 eV, which passes the limit of 5% that was set beforehand. Their deeper levels aren't checked.", "On 16 measured polarisabilities (of hydrides, halides, three metallocenes and OsO4), ωB97M-V is off by a mean of 0.31 Å³ (3.6%), which passes the limit of 6% that was set beforehand, as do its trends. It had no case like this one, so this counts as unchecked."], "doubts": ["Some of these results are doubtful; see the notes after them."], "vertical_ionisation_energy_eV": {"ωB97M-V": 8.67, "PBE0-D3(BJ)": 8.87, "r²SCAN-D4": 9.12, "B2GP-PLYP-D3(BJ)": 9.77}, "Hartree–Fock_orbitals_[binding_eV,kinetic_eV,electrons]": [[10.9, 33.6, 2], [11.3, 123.8, 6, "moved to the ionisation energy"], [16.7, 56.4, 6], [17.3, 55.9, 4], [17.7, 54.7, 6], [18.2, 51.2, 12], [20.0, 55.3, 2], [22.2, 71.0, 8], [23.4, 53.0, 2], [41.5, 77.8, 10], [67.8, 93.2, 6], [105.5, 51.0, 2], [309.9, 436.2, 10], [562.4, 794.4, 10]], "BEB_cross_section_Å²": {"10 eV": 0.266, "12 eV": 0.794, "15 eV": 1.66, "20 eV": 3.61, "30 eV": 8.7, "50 eV": 13.9, "70 eV": 15.9, "100 eV": 16.6, "200 eV": 14.6, "500 eV": 9.39, "1000 eV": 5.92}, "its_peak": {"eV": 100, "Å²": 16.6}, "BEB_rate_coefficient_for_Maxwellian_electrons_m³_per_s": {"kT = 2 eV": {"value": 3.8e-16, "with_the_methods'_highest_and_lowest_ionisation_energies": [2.2e-16, 3.8e-16]}, "kT = 3 eV": {"value": 2.6e-15, "with_the_methods'_highest_and_lowest_ionisation_energies": [1.8e-15, 2.6e-15]}, "kT = 5 eV": {"value": 1.6e-14, "with_the_methods'_highest_and_lowest_ionisation_energies": [1.3e-14, 1.6e-14]}, "kT = 10 eV": {"value": 8.8e-14, "with_the_methods'_highest_and_lowest_ionisation_energies": [8e-14, 8.8e-14]}}, "on_G₀W₀'s_levels": {"G₀W₀_levels_[binding_eV,kinetic_eV,electrons,make-up]": [[8.7, 120.0, 4, "72% Mn 3d"], [9.1, 116.9, 2, "70% Mn 3d, 22% O 2p"], [10.6, 45.9, 2, "52% H 1s"], [14.5, 56.5, 4, "34% C 2s, 34% O 2p"], [14.9, 64.7, 2, "29% C 2s, 22% Mn 3d"], [15.0, 69.4, 2, "31% Mn 3d, 27% C 2s"], [16.0, 56.2, 8, "71% O 2p, 27% C 2p"], [16.5, 52.0, 12, "58% O 2p, 35% C 2p"], [17.3, 60.1, 2, "55% O 2p"], [19.1, 71.1, 8, "54% O 2p, 20% O 2s"], [20.0, 49.7, 2, "31% C 2s, 22% C 2p"], [35.1, 79.0, 10, "57% O 2s"], [58.6, 92.9, 6, "98% Mn 3p", "DFT's"], [91.2, 50.7, 2, "93% Mn 3s", "DFT's"], [283.4, 435.4, 10, "99% C 1s", "DFT's"], [525.6, 793.7, 10, "100% O 1s", "DFT's"]], "BEB_cross_section_Å²": {"10 eV": 0.23, "12 eV": 0.768, "15 eV": 1.64, "20 eV": 4.68, "30 eV": 10.6, "50 eV": 16.3, "70 eV": 18.4, "100 eV": 19.0, "200 eV": 16.5, "500 eV": 10.5, "1000 eV": 6.58}, "its_peak": {"eV": 96, "Å²": 19.0}, "BEB_rate_coefficient_for_Maxwellian_electrons_m³_per_s": {"kT = 2 eV": 3.8e-16, "kT = 3 eV": 2.8e-15, "kT = 5 eV": 1.8e-14, "kT = 10 eV": 1.1e-13}, "agreement": "Its first level, at 8.72 eV, is within 1% of ωB97M-V's vertical ionisation energy. Its peak is 14% above that on Hartree–Fock's levels, and its rate at kT = 3 eV is 10% above theirs."}, "in_ωB97M-V": {"dipole_moment_D": 0.36, "mean_polarisability_Å³": 15.2}, "atoms_in_ωB97X-D3(BJ)_Å": "Mn 0.000 0.000 0.000; H -0.333 0.605 -1.407; C -0.262 1.744 0.561; O -0.436 2.829 0.844; C -1.830 -0.267 0.070; O -2.956 -0.409 0.060; C 1.736 0.441 -0.468; O 2.778 0.732 -0.808; C 0.163 -1.570 -0.966; O 0.249 -2.501 -1.609; C 0.392 -0.713 1.654; O 0.631 -1.151 2.676", "notes_on_the_results": {"doubts": ["The double hybrid lies 0.65 eV outside the other functionals' range for the vertical ionisation energy. Either side may be wrong, as where one determinant describes a species badly."]}, "run_times": ["ωB97X-D3(BJ) relaxations of a neutral species, with its vibrations, and its single points in four functionals and with spin–orbit coupling, and its ions at that structure, its Hartree–Fock orbitals and its dipole in small fields, in PySCF (12 atoms): 2,478 s on 8 vCPUs (AMD EPYC).", "ωB97X-D3(BJ) single points of a neutral and its cation, with the neutral's Hartree–Fock orbitals and G0W0 levels, in PySCF (12 atoms): 286 s on 8 vCPUs (AMD EPYC)."]}